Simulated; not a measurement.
{"material": "amorphous In₂Si₂O₇ on monolayer WSe₂", "family": "amorphous insulators on monolayer channels", "design": {"channel": "WSe2", "host": "Si", "guest": "In", "share": 0.5, "nitrogen": 0}, "what": "one cell of amorphous In₂Si₂O₇", "formula": "In22O77Si22", "method": "Quenched from the melt with the learned potential PET-MAD, which also gave the vibrations, and relaxed with its cell in r²SCAN (our DFT code). The gap with vibrations is from one snapshot, so its difference from the gap at rest is noisy. A gap is at Γ. It passes over one filled level for every 20 anions, and up to as many empty ones that are spread over fewer than ten atoms. The optical permittivity is from r²SCAN in VASP.", "check_against_measurements": {"summary": "This method failed its check, against 20 barriers for holes by photoemission on MoS₂ and WS₂ of one or more layers. A change of insulator was 1.31 eV off (root mean square), where 0.5 was allowed and predicting no change gives 1.28. The values were 1.0 eV off, and the worst, one each of TiO₂ and ZnO, 2.5 eV. Three changes of channel on silica were 0.95 eV off, against 0.57. Six conduction edges by internal photoemission were from 0.4 eV too low to 1.4 eV too high. These figures are from before hydrogen was tethered to the anions in the melt. The channel's gap, which the barrier for electrons subtracts, is unchecked, as are the density, the permittivity and the bonds.", "properties": {}}, "caveats": ["By our own rule, a cell is partly crystallised if its cations' strongest Bragg peak is over half a perfect crystal's. Glassy ones have 0.15 to 0.4 of it, and some lie between.", "The hybrid's gaps of these glasses can miss those of real films by about 2 eV either way. Silica's is 9.9 eV against a measured 8.9 (Afanas'ev and Stesmans, 2000)."], "quench_ps": 14.1, "partly_crystallised": false, "density_g_cm3": 4.157, "optical_permittivity_zz": 2.91, "gap_ev": {"r2scan": 2.879, "hse06": 3.951, "dielectric_dependent_pbe0": 5.617, "dielectric_dependent_pbe0_with_vibrations": 5.49}, "cations": {"In": {"anions_around": 5.318, "median_bond_angstrom": 2.139}, "Si": {"anions_around": 4.0, "median_bond_angstrom": 1.631}}, "largest_force_left_ev_angstrom": 0.031, "structure_from_learned_potential": {"lattice_angstrom": [[12.172, 0.0, 0.0], [0.0, 12.172, 0.0], [0.0, 0.0, 12.172]], "sites_fractional": [["O", 0.3643, 0.3262, 0.2776], ["O", 0.5792, 0.8509, 0.0101], ["O", 0.4834, 0.0324, 0.8925], ["O", 0.5038, 0.8822, 0.4302], ["O", 0.897, 0.7866, 0.9803], ["O", 0.2218, 0.8654, 0.4803], ["O", 0.2249, 0.8443, 0.2766], ["Si", 0.1562, 0.5535, 0.4315], ["O", 0.7667, 0.7176, 0.7118], ["O", 0.6783, 0.4952, 0.065], ["O", 0.9712, 0.1259, 0.8167], ["O", 0.2805, 0.113, 0.8788], ["O", 0.6273, 0.1636, 0.3206], ["O", 0.5396, 0.7487, 0.7389], ["In", 0.1661, 0.6478, 0.6943], ["O", 0.0781, 0.8048, 0.644], ["Si", 0.432, 0.0435, 0.1641], ["In", 0.4844, 0.0242, 0.5894], ["O", 0.3025, 0.5105, 0.16], ["Si", 0.0779, 0.8549, 0.7692], ["O", 0.3442, 0.5885, 0.9513], ["Si", 0.5238, 0.6439, 0.2776], ["Si", 0.1851, 0.4133, 0.8588], ["In", 0.8585, 0.0622, 0.2691], ["Si", 0.5753, 0.4442, 0.1294], ["O", 0.0233, 0.857, 0.3757], ["In", 0.3522, 0.2386, 0.7706], ["O", 0.3986, 0.6778, 0.3055], ["O", 0.8604, 0.1916, 0.6317], ["In", 0.0887, 0.3228, 0.0665], ["In", 0.9356, 0.2852, 0.7795], ["In", 0.8083, 0.1557, 0.9776], ["O", 0.1375, 0.9737, 0.7543], ["O", 0.8282, 0.3144, 0.9195], ["Si", 0.9057, 0.7955, 0.3412], ["O", 0.253, 0.4954, 0.364], ["In", 0.9532, 0.0467, 0.6662], ["O", 0.9474, 0.8846, 0.796], ["O", 0.6163, 0.3217, 0.1686], ["O", 0.1902, 0.2571, 0.4577], ["Si", 0.149, 0.2132, 0.5767], ["O", 0.7063, 0.2678, 0.4942], ["In", 0.2726, 0.7402, 0.937], ["O", 0.8377, 0.1092, 0.4318], ["O", 0.6462, 0.8085, 0.5559], ["In", 0.1127, 0.0951, 0.9114], ["O", 0.4887, 0.2228, 0.4822], ["O", 0.9868, 0.6134, 0.6627], ["O", 0.5306, 0.1264, 0.1311], ["Si", 0.5408, 0.7637, 0.4775], ["In", 0.9897, 0.6966, 0.0828], ["O", 0.0728, 0.3028, 0.6411], ["In", 0.2268, 0.9849, 0.6064], ["In", 0.0083, 0.3446, 0.314], ["O", 0.4813, 0.9213, 0.1951], ["O", 0.3098, 0.8967, 0.8928], ["O", 0.8953, 0.4326, 0.7174], ["O", 0.6665, 0.1221, 0.8788], ["Si", 0.3548, 0.0116, 0.9306], ["O", 0.3901, 0.8993, 0.6617], ["O", 0.1223, 0.7528, 0.8421], ["In", 0.9971, 0.4471, 0.5777], ["Si", 0.6098, 0.1872, 0.451], ["O", 0.815, 0.9022, 0.3295], ["O", 0.9148, 0.3194, 0.4598], ["O", 0.0395, 0.4876, 0.412], ["O", 0.2534, 0.1695, 0.6514], ["Si", 0.541, 0.147, 0.8425], ["In", 0.6553, 0.9441, 0.9025], ["O", 0.1582, 0.6958, 0.075], ["O", 0.1713, 0.5426, 0.5623], ["O", 0.9217, 0.7237, 0.233], ["O", 0.2746, 0.3838, 0.7696], ["O", 0.3671, 0.0753, 0.2758], ["Si", 0.4197, 0.767, 0.6786], ["O", 0.9527, 0.3928, 0.1527], ["O", 0.32, 0.7063, 0.7399], ["In", 0.3425, 0.2055, 0.3955], ["O", 0.1239, 0.5259, 0.8223], ["Si", 0.6286, 0.1929, 0.1914], ["O", 0.8198, 0.9837, 0.9498], ["O", 0.9996, 0.182, 0.2565], ["Si", 0.833, 0.2234, 0.5049], ["O", 0.5448, 0.5181, 0.238], ["O", 0.503, 0.1399, 0.7123], ["O", 0.351, 0.0283, 0.0624], ["Si", 0.5052, 0.8151, 0.1106], ["O", 0.3834, 0.7702, 0.0791], ["Si", 0.9277, 0.904, 0.9333], ["O", 0.1469, 0.6785, 0.385], ["O", 0.9644, 0.1774, 0.0403], ["In", 0.9035, 0.7554, 0.6098], ["O", 0.0847, 0.0928, 0.563], ["Si", 0.6598, 0.792, 0.6949], ["O", 0.3442, 0.0474, 0.4906], ["O", 0.6285, 0.0635, 0.5091], ["O", 0.7482, 0.1445, 0.1489], ["O", 0.9777, 0.9979, 0.1686], ["O", 0.571, 0.7242, 0.182], ["O", 0.4656, 0.4335, 0.0521], ["O", 0.1565, 0.3647, 0.2217], ["O", 0.668, 0.9172, 0.7388], ["In", 0.8288, 0.4334, 0.0432], ["In", 0.3552, 0.9226, 0.3639], ["Si", 0.1472, 0.8132, 0.3837], ["In", 0.7491, 0.9477, 0.4818], ["O", 0.8637, 0.73, 0.448], ["In", 0.2761, 0.6963, 0.1946], ["O", 0.2432, 0.4062, 0.9861], ["O", 0.481, 0.256, 0.8817], ["Si", 0.346, 0.4875, 0.0313], ["O", 0.0878, 0.3212, 0.8897], ["O", 0.9311, 0.5585, 0.9831], ["O", 0.1509, 0.1495, 0.0891], ["Si", 0.2743, 0.4178, 0.2582], ["In", 0.9456, 0.5624, 0.819], ["O", 0.445, 0.7148, 0.5562], ["O", 0.8703, 0.9241, 0.5912], ["Si", 0.0312, 0.1155, 0.1413], ["O", 0.0464, 0.9509, 0.9672], ["O", 0.5882, 0.6739, 0.3927]]}, "structure_after_r2scan": {"lattice_angstrom": [[11.79, 0.392, -0.088], [0.392, 12.211, -0.059], [-0.088, -0.059, 12.155]], "sites_fractional": [["O", 0.3699, 0.3146, 0.2703], ["O", 0.5918, 0.8342, 0.014], ["O", 0.4813, 0.0306, 0.8915], ["O", 0.5377, 0.8662, 0.4279], ["O", 0.9027, 0.7736, 0.9503], ["O", 0.2319, 0.8486, 0.4776], ["O", 0.2242, 0.8474, 0.2723], ["Si", 0.1755, 0.5565, 0.436], ["O", 0.7888, 0.7076, 0.7285], ["O", 0.6723, 0.4909, 0.0797], ["O", 0.949, 0.1297, 0.8078], ["O", 0.2667, 0.114, 0.8831], ["O", 0.6268, 0.1466, 0.3189], ["O", 0.5476, 0.7448, 0.7505], ["In", 0.1713, 0.6432, 0.7009], ["O", 0.0783, 0.8131, 0.6335], ["Si", 0.4373, 0.0343, 0.1635], ["In", 0.4727, 0.0454, 0.5908], ["O", 0.3047, 0.5141, 0.1622], ["Si", 0.0774, 0.8613, 0.7592], ["O", 0.3417, 0.583, 0.9467], ["Si", 0.5314, 0.6384, 0.2866], ["Si", 0.1688, 0.4227, 0.8614], ["In", 0.8726, 0.072, 0.2786], ["Si", 0.5711, 0.4357, 0.1381], ["O", 0.0209, 0.8509, 0.3793], ["In", 0.3344, 0.2391, 0.7746], ["O", 0.406, 0.6972, 0.3111], ["O", 0.8453, 0.2202, 0.6294], ["In", 0.0998, 0.3246, 0.0725], ["In", 0.9245, 0.2986, 0.78], ["In", 0.8198, 0.1513, 0.9764], ["O", 0.1411, 0.9741, 0.7508], ["O", 0.8208, 0.3106, 0.9231], ["Si", 0.9021, 0.8045, 0.3276], ["O", 0.2774, 0.4903, 0.372], ["In", 0.922, 0.0596, 0.6479], ["O", 0.9425, 0.897, 0.7855], ["O", 0.613, 0.3122, 0.1775], ["O", 0.1701, 0.2497, 0.4483], ["Si", 0.139, 0.2102, 0.572], ["O", 0.6854, 0.2753, 0.482], ["In", 0.2755, 0.7421, 0.9354], ["O", 0.8498, 0.129, 0.4366], ["O", 0.6604, 0.7832, 0.5736], ["In", 0.0968, 0.083, 0.8983], ["O", 0.4732, 0.2069, 0.4794], ["O", 0.9903, 0.6176, 0.6467], ["O", 0.5362, 0.1129, 0.1281], ["Si", 0.5563, 0.7469, 0.4893], ["In", 0.9858, 0.6848, 0.0716], ["O", 0.0637, 0.3058, 0.6378], ["In", 0.221, 0.9739, 0.597], ["In", 0.0109, 0.3569, 0.3194], ["O", 0.4896, 0.9095, 0.1955], ["O", 0.3128, 0.8958, 0.8945], ["O", 0.8819, 0.451, 0.7211], ["O", 0.6642, 0.1212, 0.8892], ["Si", 0.3507, 0.011, 0.9316], ["O", 0.3967, 0.906, 0.6633], ["O", 0.1225, 0.7577, 0.8329], ["In", 0.9793, 0.4537, 0.5779], ["Si", 0.6032, 0.1797, 0.4472], ["O", 0.8121, 0.9165, 0.3111], ["O", 0.8952, 0.3469, 0.4572], ["O", 0.0563, 0.4917, 0.4267], ["O", 0.2549, 0.1677, 0.6414], ["Si", 0.5343, 0.149, 0.8512], ["In", 0.655, 0.9434, 0.9164], ["O", 0.1581, 0.6977, 0.0686], ["O", 0.2118, 0.567, 0.5604], ["O", 0.9226, 0.729, 0.2221], ["O", 0.2597, 0.3904, 0.7697], ["O", 0.3732, 0.0634, 0.2765], ["Si", 0.4251, 0.7729, 0.6853], ["O", 0.955, 0.4002, 0.1514], ["O", 0.3252, 0.7149, 0.7446], ["In", 0.3269, 0.1955, 0.3814], ["O", 0.1069, 0.5391, 0.8268], ["Si", 0.6312, 0.1823, 0.1907], ["O", 0.8226, 0.9779, 0.9633], ["O", 0.9869, 0.2019, 0.2544], ["Si", 0.8218, 0.2451, 0.4991], ["O", 0.533, 0.5115, 0.2459], ["O", 0.4995, 0.1495, 0.719], ["O", 0.3509, 0.0238, 0.0632], ["Si", 0.5172, 0.7999, 0.1136], ["O", 0.3935, 0.7569, 0.0801], ["Si", 0.9298, 0.8968, 0.9237], ["O", 0.1563, 0.6727, 0.3664], ["O", 0.9912, 0.1616, 0.033], ["In", 0.9091, 0.7649, 0.5935], ["O", 0.0747, 0.0928, 0.5646], ["Si", 0.6711, 0.7829, 0.7124], ["O", 0.3374, 0.0328, 0.4805], ["O", 0.6309, 0.0616, 0.5139], ["O", 0.7576, 0.1403, 0.1476], ["O", 0.0128, 0.0072, 0.1913], ["O", 0.5872, 0.7111, 0.1924], ["O", 0.4639, 0.4233, 0.054], ["O", 0.1574, 0.3854, 0.2286], ["O", 0.6795, 0.9062, 0.7551], ["In", 0.8278, 0.4351, 0.039], ["In", 0.3715, 0.9031, 0.3589], ["Si", 0.1527, 0.8079, 0.3782], ["In", 0.722, 0.9194, 0.4604], ["O", 0.8416, 0.7512, 0.4332], ["In", 0.2764, 0.6957, 0.1933], ["O", 0.2349, 0.4126, 0.9879], ["O", 0.4601, 0.2523, 0.8956], ["Si", 0.3424, 0.4866, 0.0308], ["O", 0.0763, 0.3313, 0.8915], ["O", 0.9181, 0.5582, 0.9746], ["O", 0.1728, 0.1719, 0.1322], ["Si", 0.284, 0.4195, 0.2598], ["In", 0.9159, 0.5957, 0.8093], ["O", 0.4502, 0.7185, 0.5621], ["O", 0.8503, 0.9291, 0.5775], ["Si", 0.0514, 0.1249, 0.1563], ["O", 0.0503, 0.938, 0.9629], ["O", 0.599, 0.6506, 0.4049]]}, "run_times": ["r²SCAN and HSE06 on the channel in our DFT code, 2 runs (3 to 12 atoms): 24 to 45 s each on 16 vCPUs (AMD EPYC, Intel Xeon).", "melt, quench and vibrations of the glass with PET-MAD, 6 runs (121 atoms): 1,505 to 3,036 s each on 4 vCPUs (AMD EPYC, Intel Xeon).", "r²SCAN relaxation of the glass in our DFT code, 6 runs (121 atoms): 483 to 802 s each on 16 vCPUs (AMD EPYC, Intel Xeon).", "levels of the glass in our DFT code, once with HSE06 and twice with dielectric-dependent PBE0, 6 runs (121 atoms): 249 to 633 s each on 16 vCPUs (AMD EPYC, Intel Xeon).", "melt and quench of the film with PET-MAD, 16 runs (155 atoms): 1,065 to 4,003 s each on 4 vCPUs (AMD EPYC, Intel Xeon).", "relaxation of the sheet on the film with PET-MAD and D3, 16 runs (191 atoms): 547 to 1,160 s each on 4 vCPUs (AMD EPYC).", "r²SCAN+rVV10 relaxation of the stack in our DFT code, 16 runs (191 atoms): 89 to 227 s each on 16 vCPUs (AMD EPYC)."]}